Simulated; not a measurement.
{"formula": "ZnMoO2", "space_group": "R-3m", "property": "lattice thermal conductivity", "of": {"temperature_K": 300}, "method": {"name": "harmonic phonons by finite displacements in r²SCAN+U", "program": "Our DFT code for the forces and phonopy 4.13 for the interpolation, with our own scripts for the force constants and sums", "known_error": "In our tests of r²SCAN, 11 of 136 crystals with a measured structure had an imaginary mode, and in 7 crystals whose lowest mode was at 20i to 73i cm⁻¹, VASP's lay within 9 cm⁻¹ of it."}, "notes": ["The electrons are smeared by 0.15 eV, which weakens any anomaly that comes from the Fermi surface.", "The modes are counted in a larger cell than the crystal's primitive one, and each wave holds several of the crystal's own. So Γ, the zone's boundary and a wave that doubles the cell are here the larger cell's, and no frequency counts as the crystal's value at one of those.", "The k-points can move a metal's low modes far: in our tests a denser mesh raised one by half in one metal, and made a large imaginary one real in another.", "Wavevectors q are in the reciprocal axes of the conventional cell.", "The remaining notes are on the crystal's structure and ground state.", "A non-collinear magnetic order, of which none was calculated, may be lower.", "r²SCAN+U can choose the wrong magnetic order, or give one to a crystal that really has none."], "caution": "Some of these results are doubtful; see the notes after them.", "values": {"conductivity_W_per_m_K": null}, "structure": {"cell": {"a": 3.168, "c": 18.566}, "sites": [["Zn", "3a", 0, 0, 0], ["Mo", "3b", 0, 0, 0.5], ["O", "6c", 0, 0, 0.1075]], "relaxed_in": "r²SCAN+U (U = 2.7 eV on Mo)", "starting_structure": "a calculated one from the Alexandria database"}, "ground_state": {"method": "r²SCAN+U", "program": "our DFT code", "energy_above_hull_meV_per_atom": 293, "magnetic_order": "antiferromagnetic"}, "notes_on_the_results": {"notes": ["No conductivity was calculated, since the Boltzmann equation needs every phonon to be real.", "The imaginary modes weren't calculated again with more k-points, although too few can make one where the bands are steep.", "There are imaginary modes at 10 of the 10 wavevectors that were calculated. The lowest calculated mode is 153i cm⁻¹ at q = (0, 1/2, 1). It has 94% of its kinetic energy on Zn, and moves the atoms mostly perpendicular to c. Zn moves furthest. So the crystal, as calculated, would distort at 0 K, unless zero-point motion prevents it. Heat can make such a structure stable, which harmonic phonons can't show.", "r²SCAN can invent an imaginary mode in a magnetic metal: in our test it gave a stable ferromagnet (hcp Co) a large one, in two programs. But 12% of the modes in its spectrum are imaginary, against 1% in that test.", "The remaining notes are on the crystal's structure and ground state.", "The lowest calculated mixture of competing phases rests on the fitted energy of Mo, with which that metal's compounds are usually off by 0.1 eV for each of its atoms, and seldom by over 0.3. Alloys and other metal-rich compounds of Mo are left out in r²SCAN+U, and one of them might lower the mixture.", "In its magnetic order, a distortion strains the crystal by up to 1.5% and shifts atoms by up to 0.06 Å, which is averaged out in the structure that is given.", "The crystal comes out as a metal with its U, which suits insulators: a U favours moments, and an order of charges or orbitals that would open a gap can be missed.", "A U works against bonds between atoms of Mo or W, and favours moments in their place: in our tests with r²SCAN, it removed the pairs of MoO₂'s measured structure, and took the real La₂Mo₂O₇ from 9 to 67 meV per atom above the hull. Here such atoms have moments and lie near enough to bond, so those moments, the structure and any gap may be false, and the crystal may seem more stable than it is."]}, "run_times": {"this_property": ["Our DFT code, r²SCAN+U single point, 83 runs (spin-polarised): from 39 s (16 atoms, 480 k-points) to 8.7 min (32 atoms, 240 k-points) on 16 vCPUs (AMD EPYC), summing to 5.9 h.", "phonopy, phonon spectrum and thermal properties from given force constants (8 atoms): 2 s on 4 vCPUs (Intel Xeon).", "phonopy, phonon density of states from given force constants (8 atoms): 2 s on 4 vCPUs (Intel Xeon).", "Together these used 94 vCPU-hours."]}}